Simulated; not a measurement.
{"material": "amorphous SiO₂/largely crystalline HfO₂ with an oxide layer of 50% Dy and 50% In, at 3.6×10¹⁴ cations/cm²", "family": "thinner and thicker dipole layers between amorphous silica and largely crystalline hafnia", "design": {"dopant": "Dy", "codopant": "In", "share": 50, "cations": 4}, "added_cations_1e14_per_cm2": {"Dy": 1.81, "In": 1.81}, "method": "Learned potentials made this structure. NEP89 quenched the two films, and PET-MAD relaxed them, and then, with every mass set to 25 u, melted the middle of the stack at 5000 K, held it at 3200 K for 4.5 ps, cooled it to 1400 K in 9 ps and then to 100 K, and relaxed it. r²SCAN in our DFT code at 500 eV (PAW, Γ point, dipole correction) then relaxed it for up to 12 steps, towards 0.12 eV/Å. Atoms tagged 0 stayed where the potentials put them, and those tagged 2 moved as one body. The undoped stacks' and crystalline oxides' values were calculated beforehand in our DFT code, with the same PAW files. A threshold shift is the vacuum step of a blank, which is the same stack with a layer of HfO₂, less this stack's. The learned potential is poor for open 4f shells, so it melted Y in place of Dy, and only the DFT relaxation tells the two apart. There Dy is trivalent, with its 4f electrons held in the core, so their levels are left out of the gap. The blank's layer has as many cations as this one. What HSE06 adds to the blank is taken from a blank with eight. No cell was tested for whether bonds still join the silica to the hafnia.", "check_against_measurements": "At this dose the method failed its check. With La, Al and Y, mean shifts from the blank were 0.165 V off, where predicting no shift gives 0.166, though the three came out in the measured order. From the stack with no layer, which wasn't the check's zero, they were 0.05 V off. The measured values were interpolated or scaled from other doses, and the other elements and quantities are unchecked at this one. Measured with Dy alone, in other stacks: about −0.25 V from a 1 nm cap, of which an unknown share reached the interface (Van Elshocht et al., Journal of Vacuum Science and Technology B 27, 209, 2009). No measured shift was compared for In.", "limits": "There is no silicon channel, gate metal or fixed charge, and the layer was put at the interface by hand. The potentials have no explicit long-range electrostatics. PET-MAD's energies favour large dipoles more than r²SCAN's do, so it probably exaggerates differences between layers. The slab's free faces can set its gap. The melt's height is fixed by an assumed volume for each oxide, which the added thickness mostly repeats.", "note": "This is one small glass. Its step scatters from glass to glass by 0.6 to 1.2 V, depending on the layer, so only the mean of many is a prediction. A state's shares are as our DFT code divides it among the atoms, and another division would give other shares.", "caution": "Some of these results are doubtful; see the notes after them.", "zero_of_the_shifts": "The blank only adds HfO₂ to HfO₂, which should shift nothing, yet its vacuum step lies 0.21 ± 0.05 V from that of the stack with no layer, for an unknown cause. So the zero of these shifts is unsure by about that much, and those from the blank were mostly more negative than the measured ones. This layer's mean shift is negative from the blank and positive from the stack with no layer, so the calculation doesn't show which way it moves a threshold.", "threshold_shift_of_all_cells_V": {"mean": -0.118, "standard_error": 0.064, "cells": 128, "mean_from_the_stack_with_no_layer": 0.095}, "r2SCAN": {"vacuum_step_hafnia_less_silica_eV": -2.099, "slab_gap_eV": 4.204, "highest_filled_state_shares": {"Si": 0.02, "O": 0.95, "Hf": 0.02, "In": 0.01, "Dy": 0.0}, "lowest_empty_state_shares": {"Si": 0.0, "O": 0.4, "Hf": 0.59, "In": 0.01, "Dy": 0.0}, "threshold_shift_V": 0.443, "largest_force_left_eV_per_angstrom": 0.072, "dopants": {"Dy": {"effective_coordination_number": 5.96, "oxygen_bond_angstrom": 2.282, "share_of_its_oxygens_on_Si": 0.36, "share_of_its_oxygens_on_Hf": 0.82}, "In": {"effective_coordination_number": 5.05, "oxygen_bond_angstrom": 2.13, "share_of_its_oxygens_on_Si": 0.3, "share_of_its_oxygens_on_Hf": 0.8}}, "Si_O_Si_bridges": 42, "oxygens_on_one_Si": 12, "O_O_bonds": 0}, "structure_from_the_learned_potentials": {"cell_angstrom": [10.5, 10.5, 27.0], "elements": "Si O O Si O O Si O O O O O O O O O O O Si Si O Si O O O O Si Si O O Si O O Si Si O Si O Si Si O O O O Si Si O O O O O O O Si Si O O O Si Si Si O O Si O O O Si O O O Si O O O O Hf O O O O Hf O O O O Hf O O O O O O Hf O Hf O O Hf O O O O Hf Hf Hf Hf Hf O Hf Hf Hf Hf O Hf Hf Hf O Hf O O O O Hf O Hf O O O O O O O O O O Hf O O Hf O Hf O O In O O O O O Dy O Dy In", "tags": "0010011010001101100100001001101110110010011110000110110111001001011101011112112111121122221212222122122211212111212211221112211122121222112221121111111111", "positions_angstrom": [[9.808, 4.388, 5.882], [6.827, 3.411, 7.676], [9.242, 9.148, 11.77], [0.954, 9.727, 6.329], [6.502, 7.398, 5.333], [4.909, 6.923, 9.764], [2.998, 4.521, 9.076], [2.878, 5.903, 8.238], [8.765, 7.935, 9.554], [0.759, 0.532, 5.344], [5.803, 4.938, 5.885], [9.678, 7.114, 7.337], [5.252, 5.969, 12.221], [6.771, 0.286, 11.514], [9.866, 4.404, 7.496], [3.071, 8.426, 9.042], [0.11, 4.101, 12.025], [4.779, 7.23, 7.17], [6.358, 0.833, 6.317], [0.151, 2.528, 11.506], [8.28, 4.0, 5.488], [10.03, 7.358, 5.774], [0.396, 3.266, 5.389], [7.738, 0.859, 7.216], [6.117, 4.738, 9.967], [0.888, 8.255, 5.648], [6.811, 3.658, 6.079], [9.587, 9.234, 10.168], [4.408, 1.573, 12.003], [4.859, 0.7, 7.033], [10.395, 4.006, 8.998], [2.78, 10.01, 11.334], [6.464, 2.491, 12.872], [3.263, 0.778, 7.468], [5.833, 3.51, 8.972], [3.508, 4.856, 10.588], [3.914, 7.117, 8.513], [10.159, 9.804, 7.351], [5.976, 1.637, 11.439], [6.037, 6.415, 6.528], [4.265, 3.652, 8.494], [9.035, 6.428, 12.162], [6.007, 2.218, 9.944], [1.53, 3.919, 8.962], [4.972, 5.626, 10.725], [0.844, 1.93, 6.194], [7.196, 6.24, 7.687], [6.655, 10.052, 5.336], [10.175, 5.834, 5.207], [1.705, 1.952, 11.668], [9.645, 5.167, 9.885], [2.39, 1.992, 6.757], [0.733, 9.313, 9.896], [2.337, 9.67, 9.783], [7.415, 8.677, 5.73], [1.513, 7.934, 15.944], [10.144, 2.662, 9.928], [2.926, 0.579, 9.068], [9.21, 0.554, 7.863], [8.287, 7.394, 8.105], [2.853, 0.914, 12.14], [6.299, 2.237, 5.472], [8.869, 8.301, 5.086], [1.457, 6.652, 14.862], [10.222, 1.77, 7.394], [7.972, 4.201, 11.863], [8.362, 2.847, 16.725], [7.472, 3.773, 13.33], [7.6, 8.695, 7.373], [9.025, 0.106, 9.424], [2.43, 9.941, 6.997], [9.349, 5.031, 11.492], [6.243, 2.697, 17.946], [8.082, 10.28, 16.516], [8.127, 5.364, 16.321], [6.387, 9.042, 21.903], [6.469, 4.179, 16.588], [6.491, 4.557, 14.38], [2.889, 9.045, 21.905], [0.749, 2.918, 16.466], [6.408, 5.451, 18.263], [9.892, 9.464, 16.29], [0.843, 5.543, 15.984], [4.634, 6.639, 19.9], [9.024, 7.685, 15.803], [6.575, 7.881, 17.469], [4.632, 2.641, 21.476], [9.886, 6.603, 21.861], [1.136, 9.364, 20.091], [2.886, 3.79, 21.914], [2.88, 5.988, 14.545], [6.383, 1.348, 21.847], [3.015, 0.728, 13.76], [2.886, 10.479, 20.371], [1.128, 1.394, 19.891], [6.388, 10.48, 20.374], [4.632, 1.389, 19.891], [6.992, 7.809, 14.097], [9.887, 10.483, 20.377], [9.887, 9.047, 21.909], [9.678, 1.624, 12.35], [4.637, 9.362, 20.085], [8.136, 1.392, 19.895], [4.638, 7.895, 21.481], [2.984, 9.338, 16.567], [1.266, 1.441, 17.74], [1.133, 2.641, 21.481], [1.125, 6.79, 17.843], [6.381, 3.79, 21.904], [8.366, 6.861, 17.66], [7.908, 1.268, 17.843], [9.024, 7.811, 13.561], [8.139, 7.896, 21.482], [9.477, 9.715, 14.306], [6.384, 5.23, 20.38], [2.884, 5.231, 20.387], [4.794, 6.877, 17.741], [2.968, 2.638, 17.808], [1.136, 7.898, 21.486], [9.884, 1.351, 21.852], [2.94, 0.144, 18.228], [4.439, 0.261, 16.076], [6.46, 0.231, 14.304], [9.886, 5.233, 20.388], [8.139, 6.642, 19.899], [4.867, 1.368, 14.313], [9.893, 0.556, 18.154], [6.23, 0.192, 18.293], [8.137, 4.116, 20.094], [8.14, 9.364, 20.089], [9.98, 5.509, 18.226], [2.886, 6.602, 21.857], [4.528, 8.098, 15.881], [2.882, 1.348, 21.842], [1.135, 4.117, 20.099], [6.389, 6.6, 21.852], [9.674, 4.084, 15.907], [1.241, 10.483, 16.324], [4.631, 4.113, 20.089], [8.134, 2.644, 21.481], [9.883, 3.792, 21.913], [4.637, 1.502, 17.739], [4.831, 5.423, 16.312], [1.132, 6.644, 19.903], [6.494, 9.13, 15.687], [4.806, 2.805, 15.749], [0.403, 7.038, 13.774], [2.778, 5.469, 18.136], [3.004, 7.99, 18.031], [8.834, 3.567, 14.219], [5.19, 6.435, 14.214], [10.061, 8.152, 17.982], [2.837, 4.231, 16.329], [8.304, 0.268, 12.868]]}, "structure_after_r2SCAN": {"cell_angstrom": [10.5, 10.5, 27.0], "elements": "Si O O Si O O Si O O O O O O O O O O O Si Si O Si O O O O Si Si O O Si O O Si Si O Si O Si Si O O O O Si Si O O O O O O O Si Si O O O Si Si Si O O Si O O O Si O O O Si O O O O Hf O O O O Hf O O O O Hf O O O O O O Hf O Hf O O Hf O O O O Hf Hf Hf Hf Hf O Hf Hf Hf Hf O Hf Hf Hf O Hf O O O O Hf O Hf O O O O O O O O O O Hf O O Hf O Hf O O In O O O O O Dy O Dy In", "tags": "0010011010001101100100001001101110110010011110000110110111001001011101011112112111121122221212222122122211212111212211221112211122121222112221121111111111", "positions_angstrom": [[9.808, 4.388, 5.882], [6.827, 3.411, 7.676], [9.324, 9.114, 11.723], [0.954, 9.727, 6.329], [6.502, 7.398, 5.333], [4.942, 6.898, 9.727], [3.015, 4.525, 9.07], [2.878, 5.903, 8.238], [8.782, 7.926, 9.55], [0.759, 0.532, 5.344], [5.803, 4.938, 5.885], [9.678, 7.114, 7.337], [5.357, 5.99, 12.16], [6.877, 0.26, 11.478], [9.866, 4.404, 7.496], [3.09, 8.422, 9.038], [0.284, 4.045, 12.03], [4.779, 7.23, 7.17], [6.358, 0.833, 6.317], [0.288, 2.489, 11.453], [8.28, 4.0, 5.488], [10.03, 7.358, 5.774], [0.396, 3.266, 5.389], [7.738, 0.859, 7.216], [6.124, 4.672, 9.986], [0.888, 8.255, 5.648], [6.811, 3.658, 6.079], [9.628, 9.227, 10.121], [4.512, 1.528, 11.891], [4.859, 0.7, 7.033], [10.463, 4.016, 8.969], [2.838, 9.959, 11.321], [6.526, 2.539, 12.72], [3.263, 0.778, 7.468], [5.833, 3.484, 8.952], [3.52, 4.87, 10.583], [3.914, 7.117, 8.513], [10.159, 9.804, 7.351], [6.074, 1.595, 11.328], [6.037, 6.415, 6.528], [4.265, 3.652, 8.494], [9.219, 6.288, 12.316], [6.065, 2.143, 9.831], [1.582, 3.871, 8.898], [4.999, 5.612, 10.696], [0.844, 1.93, 6.194], [7.196, 6.24, 7.687], [6.655, 10.052, 5.336], [10.175, 5.834, 5.207], [1.841, 1.926, 11.609], [9.854, 5.221, 9.9], [2.39, 1.992, 6.757], [0.766, 9.32, 9.864], [2.365, 9.663, 9.77], [7.415, 8.677, 5.73], [1.832, 7.996, 15.778], [10.201, 2.683, 9.91], [2.948, 0.576, 9.068], [9.21, 0.554, 7.863], [8.287, 7.394, 8.105], [2.968, 0.873, 12.098], [6.299, 2.237, 5.472], [8.869, 8.301, 5.086], [1.773, 6.744, 14.652], [10.222, 1.77, 7.394], [8.153, 4.134, 11.716], [8.827, 2.984, 16.719], [7.618, 3.748, 13.179], [7.6, 8.695, 7.373], [9.041, 0.104, 9.422], [2.43, 9.941, 6.997], [9.54, 4.984, 11.482], [6.582, 2.734, 17.647], [8.446, 10.334, 16.366], [8.488, 5.422, 16.061], [6.742, 9.106, 21.696], [6.822, 4.271, 16.381], [6.725, 4.637, 14.208], [3.244, 9.109, 21.698], [1.12, 2.989, 16.209], [6.788, 5.498, 18.054], [10.255, 9.533, 16.126], [1.125, 5.609, 15.73], [4.988, 6.703, 19.694], [9.404, 7.72, 15.643], [6.915, 7.918, 17.303], [4.987, 2.706, 21.27], [10.24, 6.667, 21.655], [1.49, 9.428, 19.885], [3.24, 3.854, 21.708], [3.215, 6.091, 14.407], [6.738, 1.413, 21.641], [3.203, 0.696, 13.706], [3.241, 10.543, 20.165], [1.482, 1.458, 19.685], [6.742, 10.544, 20.168], [4.986, 1.453, 19.684], [7.28, 7.966, 14.01], [10.242, 10.548, 20.171], [10.242, 9.111, 21.703], [9.833, 1.554, 12.269], [4.991, 9.426, 19.879], [8.491, 1.457, 19.689], [4.992, 7.96, 21.275], [3.287, 9.402, 16.406], [1.601, 1.539, 17.531], [1.488, 2.706, 21.275], [1.444, 6.842, 17.639], [6.735, 3.854, 21.698], [8.711, 6.896, 17.455], [8.265, 1.338, 17.654], [9.313, 7.863, 13.482], [8.493, 7.96, 21.276], [9.798, 9.782, 14.185], [6.738, 5.294, 20.174], [3.239, 5.295, 20.18], [5.097, 6.939, 17.559], [3.299, 2.723, 17.63], [1.491, 7.962, 21.28], [10.238, 1.415, 21.646], [3.268, 0.224, 18.039], [4.757, 0.302, 15.914], [6.764, 0.392, 14.267], [10.24, 5.297, 20.181], [8.494, 6.706, 19.693], [5.081, 1.422, 14.151], [10.252, 0.617, 17.969], [6.566, 0.257, 18.085], [8.491, 4.18, 19.888], [8.494, 9.428, 19.883], [10.322, 5.56, 18.032], [3.241, 6.667, 21.651], [4.84, 8.168, 15.761], [3.236, 1.412, 21.636], [1.49, 4.181, 19.893], [6.744, 6.664, 21.646], [10.0, 4.097, 15.636], [1.578, 10.566, 16.144], [4.986, 4.177, 19.883], [8.488, 2.708, 21.275], [10.238, 3.857, 21.707], [4.954, 1.573, 17.542], [5.172, 5.486, 16.15], [1.486, 6.708, 19.697], [6.775, 9.264, 15.618], [5.014, 2.873, 15.519], [0.786, 7.225, 13.539], [3.124, 5.543, 17.913], [3.315, 8.068, 17.879], [8.921, 3.415, 14.114], [5.506, 6.556, 14.104], [10.399, 8.204, 17.817], [3.159, 4.296, 16.092], [8.434, 0.258, 12.834]]}, "notes_on_the_results": {"known_limit": "Where our DFT code holds a lanthanide's 4f shell in the core, it uses pslibrary's PAW files with an added f projector. That projector was set by agreement with VASP, so a repeat in VASP isn't wholly independent. "}, "run_times": ["melt and quench of 2 cells with the learned potential PET-MAD, 64 runs (154 atoms): 1,740 to 5,097 s each on 4 vCPUs (AMD EPYC, Intel Xeon).", "r²SCAN relaxation in our DFT code, 128 runs (154 atoms): 79 to 1,364 s each on 16 vCPUs (AMD EPYC, Intel Xeon).", "HSE06 single point in our DFT code, 4 runs (154 atoms): 399 to 471 s each on 16 vCPUs (AMD EPYC)."]}